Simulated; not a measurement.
{"formula": "BaIn2Bi", "space_group": "Cmcm", "property": "plasma frequency and Fermi velocity", "method": {"name": "r²SCAN+rVV10", "program": "The DFT code and BoltzTraP2 26.3.1", "known_error": "In our tests on 28 metals, its plasma frequencies missed the measured ones by 13% in the median and were mostly too high, most of all in the magnets Fe and FeSn, at 1.7 and 2.6 times the measured."}, "notes": ["BoltzTraP2 interpolated the bands from 910 irreducible k-points. The sums over the Fermi surface are at 300 K, without spin–orbit coupling. The plasma frequency is Drude's, unscreened. All electrons are taken to have one mean free path λ, which isn't calculated. Correlations that make electrons heavier are left out."], "values": {"plasma_frequency_eV": 4.56, "rms_fermi_velocity_1e5_m_per_s": 8.51, "resistivity_times_mean_free_path_1e-16_ohm_m2": 21.1, "lowest_plasma_frequency_eV": 3.49, "highest_plasma_frequency_eV": 5.78, "resistivity_times_mean_free_path_along_best_axis_1e-16_ohm_m2": 14.0, "resistivity_times_mean_free_path_along_worst_axis_1e-16_ohm_m2": 31.9}, "structure": {"cell": {"a": 4.832, "b": 20.876, "c": 5.37}, "sites": [["Ba", "4c", 0, 0.1007, 0.25], ["In", "4c", 0, 0.3208, 0.25], ["In", "4c", 0, 0.7418, 0.25], ["Bi", "4c", 0, 0.4614, 0.25]], "relaxed_in": "r²SCAN+rVV10", "starting_structure": "a calculated one from the Alexandria database"}, "ground_state": {"method": "r²SCAN+rVV10", "program": "dft", "energy_above_hull_meV_per_atom": 50, "magnetic_order": "none"}, "notes_on_the_results": {"notes": ["The plasma frequency is 5.78 eV along c, 4.11 along a and 3.49 along b, with a root mean square of 4.56. On their own k-mesh, these sums have 0.37 states per eV and atom at the Fermi level.", "The resistivity times λ is 14.0 × 10⁻¹⁶ Ω m² along c, 25.4 along a and 31.9 along b, with a harmonic mean of 21.1."]}, "run_times": {"this_property": ["r²SCAN+rVV10 single point with band energies, 3 runs (8 atoms, 160 k-points): from 18 s (bands at 65 k-points) to 55 s (bands at 168 k-points) on 4 vCPUs (Intel Xeon), summing to 2.0 min.", "r²SCAN+rVV10 single point with band energies, 4 runs (8 atoms, 160 k-points): from 18 s (bands at 385 k-points) to 45 s (bands at 910 k-points) on 16 vCPUs, summing to 1.8 min.", "BoltzTraP2, band interpolation and Boltzmann transport, 4 runs (8 atoms, 5 bands): from 6 s (385 irreducible k-points) to 12 s (910 irreducible k-points) on 4 vCPUs (AMD EPYC), summing to 33 s.", "Together these used 40 vCPU-minutes."]}}